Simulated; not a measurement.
{"formula": "Zn3PBr2Cl", "space_group": "Pm", "property": "orbital make-up of the electronic states", "method": {"name": "r²SCAN+rVV10, with Löwdin's projections of the states", "program": "our DFT code", "known_error": "In our tests on 61 crystals, our DFT code and VASP agreed within 0.05 eV on a centre and 1 point on a share nine times in ten, but another choice of orbitals often changes a share by 10 to 60% of itself, and typically moves a centre by 0.1 eV, or by 0.3 for an early metal's d and 0.7 for a metal's p."}, "notes": ["Our DFT code projects the states on free atoms' orbitals, made orthogonal by Löwdin's method, and our own script averages over energy, so counts and shares are approximate.", "A shell's centre is the mean energy of the middle 80% of its filled states, over all its element's atoms, and its marks are the means around their 10% and 90% points. Its count includes its share of the bonds, so a formally empty shell has one too.", "In our tests against measurement (in arXiv:1505.05245 and arXiv:2007.11150), r²SCAN put the d states of Zn and Cd 1.6 to 3.2 eV too high.", "Energies are from the valence-band top, and states are counted down to −17 eV. A shell may have gaps between its marks, so its centre is a mean and needn't be a level. Weight in a distant band can pull a mark far out, and the centre too.", "The shares of the highest filled and the lowest empty state are means over any states that are degenerate with them. Those within 0.3 eV can differ, since a flatter band nearby can outweigh that state.", "These states are calculated without spin–orbit coupling, which would split Br 4p.", "The remaining notes are on the crystal's structure and ground state.", "The gap in r²SCAN+rVV10 is typically 20 to 30% too narrow, by our tests."], "caution": "Some of these results are doubtful; see the notes after them.", "structure": {"cell": {"a": 6.469, "b": 3.983, "c": 6.819, "beta": 91.1}, "sites": [["Zn", "1a", 0, 0, 0], ["Zn", "1a", 0.4886, 0, 0.737], ["Zn", "1b", 0.0393, 0.5, 0.5706], ["P", "1a", 0.1397, 0, 0.6987], ["Br", "1b", 0.1242, 0.5, 0.2018], ["Br", "1b", 0.639, 0.5, 0.5498], ["Cl", "1a", 0.6482, 0, 0.04]], "relaxed_in": "r²SCAN+rVV10", "starting_structure": "a calculated one, made by putting other elements into a structure from the Materials Project or the Crystallography Open Database and relaxing it with the learned potential PET-OMat"}, "values": {"filled_shells": {"Zn 3d": {"electrons_per_atom": 10.0, "centre_eV": -6.67, "lower_mark_eV": -7.0, "upper_mark_eV": -5.9}, "P 3p": {"electrons_per_atom": 4.7, "centre_eV": -2.01, "lower_mark_eV": -5.7, "upper_mark_eV": -0.7}, "Br 4p": {"electrons_per_atom": 5.6, "centre_eV": -3.45, "lower_mark_eV": -5.7, "upper_mark_eV": -1.9}, "Cl 3p": {"electrons_per_atom": 5.7, "centre_eV": -3.59, "lower_mark_eV": -6.1, "upper_mark_eV": -2.3}}, "shares_within_0.3_eV_of_the_valence_band_top_percent": {"P 3p": 81, "Zn 3d": 7, "Br 4p": 6, "the rest": 6}, "shares_within_0.3_eV_of_the_conduction_band_bottom_percent": {"Br 4p": 6, "P 3p": 5, "Cl 3p": 3, "the rest": 86}, "shares_of_the_highest_filled_state_percent": {"P 3p": 82, "Br 4p": 7, "Zn 3d": 7, "the rest": 4}, "shares_of_the_lowest_empty_state_percent": {"Br 4p": 4, "Cl 3p": 3, "P 3p": 3, "the rest": 90}}, "ground_state": {"method": "r²SCAN+rVV10", "program": "our DFT code", "energy_above_hull_meV_per_atom": 0, "magnetic_order": "none"}, "notes_on_the_results": {"notes": ["The rest of the states lies in shells that aren't named, such as most elements' outer s, or in no orbital, as between the atoms. At the conduction-band bottom it is so large that the named shells are a poor description. Most metals' empty p shells aren't projected on, so their neighbours' counts and shares take in part of that weight."]}, "run_times": {"this_property": ["Our DFT code, r²SCAN+rVV10 single point with density of states (7 atoms, 112 k-points, 1,008-point k-mesh for the density of states): 18 s on 16 vCPUs (AMD EPYC)."]}}